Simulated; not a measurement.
{"formula": "Na2MnV2S6", "space_group": "C2/m", "property": "electric field gradients and quadrupole couplings", "method": {"name": "r²SCAN", "program": "dft", "known_error": "In our tests on 74 crystals, none a known magnet or with a U, 83 quadrupole couplings lay typically 10% from the measured ones, but small ones can be far off, and in four salts with nearly degenerate d orbitals Fe's Mössbauer splittings were mostly 1.6 to 3 times too large."}, "notes": ["The gradients are for atoms at rest. Vzz is the tensor's principal value of largest size. A coupling is the size of eQVzz/h, for the isotope's tabulated quadrupole moment Q (Stone, IAEA, INDC(NDS)-0833, 2021). A site's number counts its element's sites in the structure's order.", "The gradients are those of the magnetic state, whose order, uneven filling of the orbitals or slight distortion can give a site a gradient or an asymmetry that the structure's symmetry forbids. Where it makes a site's atoms differ, the largest is given. An NQR line leaves out the hyperfine field of that order, which would split it.", "The remaining notes are on the crystal's structure and ground state.", "Without a U, r²SCAN can turn an insulating sulfide or selenide with moments into a metal, as r²SCAN did GaV₄S₈ in our tests, though most such metals had no gap in HSE06 either.", "r²SCAN can give a metal moments that are too large, or that the real one lacks, and can choose the wrong order."], "caution": "Some of these results are doubtful; see the notes after them.", "structure": {"cell": {"a": 6.141, "b": 10.371, "c": 6.902, "beta": 105.92}, "sites": [["Na", "4g", 0, 0.1754, 0], ["Mn", "2c", 0, 0, 0.5], ["V", "4h", 0, 0.3468, 0.5], ["S", "4i", 0.2649, 0, 0.2909], ["S", "8j", 0.2208, 0.166, 0.6943]], "relaxed_in": "r²SCAN", "starting_structure": "a calculated one from the Alexandria database"}, "values": {"sites": {"Na": {"Vzz_1e21_V_per_m2": -0.6, "asymmetry": 0.34, "Vzz_axis": "at 23° to its shortest bond (to S)", "isotope": "23Na", "quadrupole_coupling_size_MHz": 1.51, "highest_NQR_line_MHz": 0.77}, "Mn": {"Vzz_1e21_V_per_m2": 2.88, "asymmetry": 0.59, "isotope": "55Mn", "quadrupole_coupling_size_MHz": 23.0, "highest_NQR_line_MHz": 6.51}, "V": {"Vzz_1e21_V_per_m2": 0.77, "asymmetry": 0.86, "isotope": "51V", "quadrupole_coupling_size_MHz": 0.97, "highest_NQR_line_MHz": 0.191}, "S1": {"Vzz_1e21_V_per_m2": 7.39, "asymmetry": 0.4, "isotope": "33S", "quadrupole_coupling_size_MHz": 12.4, "highest_NQR_line_MHz": 6.37}, "S2": {"Vzz_1e21_V_per_m2": 4.61, "asymmetry": 0.63, "isotope": "33S", "quadrupole_coupling_size_MHz": 7.73, "highest_NQR_line_MHz": 4.11}}}, "ground_state": {"method": "r²SCAN", "program": "dft", "energy_above_hull_meV_per_atom": 4, "magnetic_order": "ferromagnetic", "kind_of_order_is_decided_in_this_method": false}, "notes_on_the_results": {"notes": ["At Mn, V, S1 and S2, a coarser mesh of k-points may change the gradient by up to a quarter, or by 0.04 × 10²¹ V/m² where it is small.", "Where the asymmetry is near 1, Vzz's sign and axis say little.", "The remaining notes are on the crystal's structure and ground state.", "The magnetic order is undecided, since the lowest states are too close to rank with confidence."]}, "run_times": {"this_property": ["r²SCAN single point with electric field gradients, 2 runs (11 atoms, spin-polarised): 52 s (448 k-points) and 2.1 min (864 k-points) on 16 vCPUs (Intel Xeon)."]}}